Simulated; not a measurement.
{"formula": "Au7P10I", "space_group": "P-62m", "property": "band gap under pressure", "method": {"name": "r²SCAN, from cells of slightly less and more volume with the shape and atoms relaxed, at 0 K", "program": "dft", "known_error": "In our tests of r²SCAN on nine mostly stiff crystals without moments, the gap's dE/d ln V was on average 1.0 eV from the measured one and its dE/dP 7 meV per GPa, though a soft crystal's error per GPa can be many times that."}, "notes": ["The slopes leave out spin–orbit coupling, which can change them.", "The remaining notes are on the crystal's structure and ground state.", "A real form can lie above another if it is made at high pressure or temperature. DFT can also misrank two forms, as r²SCAN puts rutile above anatase, and hcp Co above bcc."], "caution": "The crystal's structure or ground state is in some doubt; see the notes after the results.", "structure": {"cell": {"a": 6.224, "c": 11.288}, "sites": [["Au", "2c", "1/3", "2/3", 0], ["Au", "2e", 0, 0, 0.2711], ["Au", "3g", 0.448, 0, 0.5], ["P", "4h", "1/3", "2/3", 0.2058], ["P", "6i", 0.3749, 0, 0.2967], ["I", "1a", 0, 0, 0]], "relaxed_in": "r²SCAN", "starting_structure": "a calculated one from the Materials Project"}, "values": {"gap_slope_with_pressure_meV_per_GPa": -34.9, "gap_slope_with_log_volume_eV": 2.98, "least_direct_gap_slope_with_log_volume_eV": 2.67, "hydrostatic_bulk_modulus_GPa": 85.3}, "ground_state": {"method": "r²SCAN", "program": "dft", "energy_above_hull_meV_per_atom": 15, "band_gap_eV": 0.71, "band_gap_with_spin_orbit_eV": 0.67, "magnetic_order": "none"}, "notes_on_the_results": {"notes": ["With 2% less and more volume (steps of 0.02 in ln V), and the shape and atoms relaxed, the pressure changes by +1.79 and −1.62 GPa, which is a bulk modulus of 85.3 GPa. Each 1% of volume changes a by 0.41% and c by 0.19%.", "The r²SCAN gap changes by −61 meV when squeezed and by +59 meV when stretched, so dE/d ln V is 2.98 eV and dE/dP is −34.9 meV per GPa.", "The least direct gap changes by −54 meV when squeezed and by +52 meV when stretched, so its dE/d ln V is 2.67 eV and its dE/dP is −31.3 meV per GPa.", "The remaining notes are on the crystal's structure and ground state.", "The crystal lies 15 meV per atom above another structure of this formula, a measured one (COD 2105398) in space group P-31m.", "In our tests on compounds of Rh, Ir, Pd, Pt or Au with oxygen or a halogen, so narrow a gap in r²SCAN was typically 45 to 65% narrower than HSE06's, which may itself be too wide."]}, "run_times": {"this_property": ["r²SCAN relaxation in a fixed cell, 5 runs (18 atoms, 144 k-points): from 18 s (3 steps) to 24 s (4 steps) on 16 vCPUs (AMD EPYC), summing to 1.7 min.", "r²SCAN single point with band energies, 3 runs (18 atoms, 75 k-points, bands at 34 k-points): 9 to 14 s each on 16 vCPUs (AMD EPYC), summing to 36 s.", "Together these used 36 vCPU-minutes."]}}